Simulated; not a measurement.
{"formula": "CaLaRh2", "space_group": "P4/mmm", "property": "relaxed structure and formation energy", "method": {"name": "r²SCAN", "program": "dft", "known_error": "On alloys and other crystals with few anions or none in our tests, it missed measured formation enthalpies by 0.05 eV per atom and volumes by 1.5% on average. Its competing phases and elements may have used any of our builds. Put on one zero, their energies agreed within 0.13 meV per atom in nine of ten, but about one magnetic run in fifty ended in another state."}, "notes": ["A learned potential took the relaxation's first steps, and DFT finished it. No distortion of lower symmetry was looked for, except any that an order of spins or orbitals brings, so the crystal may be unstable against one.", "The hull is built from a list of measured and predicted phases of these elements, in the same method. Most of those were relaxed by a learned potential and then loosely by DFT, which in a few left the potential's cell as it was.", "In our tests the cohesive energies of 22 transition metals missed by 0.4 eV per atom on average, and a compound carries its elements' errors in proportion.", "The states at the Fermi level are averaged over about 0.1 eV.", "The formation energy is relative to fcc Ca, double hcp La and fcc Rh."], "values": {"formation_energy_eV_per_atom": -0.532, "energy_above_hull_meV_per_atom": 75, "cohesive_energy_eV_per_atom": 4.76, "band_gap_eV": 0.0, "states_at_fermi_level_per_eV_per_atom": 0.33, "unenhanced_sommerfeld_coefficient_mJ_per_K2_per_mol_of_atoms": 0.79, "density_g_per_cm3": 7.59, "volume_Å3_per_atom": 21.05, "magnetic_order": "none", "dimensions_of_bonding": 3, "is_polar": false, "nearest_neighbours_Å": {"Ca–Rh": 3.02, "La–Rh": 3.02}, "neighbours": {"Ca": "8 Rh at 3.02 Å and 4 La at 3.40 Å", "La": "8 Rh at 3.02 Å, 4 Ca at 3.40 Å and 2 La at 3.65 Å", "Rh": "4 Ca at 3.02 Å, 4 La at 3.02 Å and 4 Rh at 3.40 Å"}, "shortest_distances_of_other_pairs_Å": {"Ca–Ca": 3.65}, "lowest_mixture_of_other_formulas": [{"formula": "CaLa3Rh8", "space_group": "R3m", "share_of_atoms": 0.391, "formation_energy_eV_per_atom": -0.662, "structure_is_from": "Alexandria"}, {"formula": "Ca5Rh2", "space_group": "C2/c", "share_of_atoms": 0.304, "formation_energy_eV_per_atom": -0.333, "structure_is_from": "Alexandria"}, {"formula": "LaRh", "space_group": "P6_3/mmc", "share_of_atoms": 0.304, "formation_energy_eV_per_atom": -0.812, "structure_is_from": "Alexandria"}], "energy_above_that_mixture_meV_per_atom": 75}, "structure": {"cell": {"a": 4.803, "c": 3.648}, "sites": [["Ca", "1a", 0, 0, 0], ["La", "1c", 0.5, 0.5, 0], ["Rh", "2e", 0, 0.5, 0.5]], "relaxed_in": "r²SCAN", "before_relaxation": {"source": "a calculated one from the Alexandria database", "space_group": "P4/mmm", "cell": {"a": 4.9, "c": 3.581}, "sites": [["Ca", "1a", 0, 0, 0], ["La", "1c", 0.5, 0.5, 0], ["Rh", "2e", 0, 0.5, 0.5]]}}, "notes_on_the_results": {"notes": ["Another structure of this formula, one built by analogy in space group Fm-3m, lies 12 meV per atom above the crystal.", "No lower state came from starting with parallel spins."]}, "run_times": {"relaxation_and_ground_state": ["The learned potential PET-MAD, first guess at the structure, which DFT may not use (4 atoms): 11 s on 4 vCPUs (AMD EPYC).", "r²SCAN single point, 4 runs (4 atoms): from 4 s (360 k-points, light settings) to 8 s (175 k-points, spin-polarised) on 4 vCPUs (AMD EPYC), summing to 26 s.", "r²SCAN relaxation (4 atoms, 448 k-points, 6 steps): 11 s on 4 vCPUs (AMD EPYC).", "r²SCAN relaxation (4 atoms, 2,400 k-points, 5 steps): 12 s on 16 vCPUs (AMD EPYC).", "r²SCAN single point with band energies (4 atoms, 504 k-points, bands at 249 k-points): 10 s on 4 vCPUs (AMD EPYC).", "Together these used 7.1 vCPU-minutes."]}}